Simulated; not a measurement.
{"material": "amorphous SiO₂/largely crystalline HfO₂ with an oxide layer of 75% Ho and 25% Ti", "family": "dipole layers between amorphous silica and largely crystalline hafnia", "design": {"dopant": "Ti", "codopant": "Ho", "share": 75}, "added_cations_1e14_per_cm2": {"Ho": 5.44, "Ti": 1.81}, "method": "Learned potentials made this structure. NEP89 quenched the two films, and PET-MAD relaxed them, and then, with every mass set to 25 u, melted the middle of the stack at 5000 K, held it at 3200 K for 4.5 ps, cooled it to 1400 K in 9 ps and then to 100 K, and relaxed it. r²SCAN in our DFT code at 500 eV (PAW, Γ point, dipole correction) then relaxed it for up to 12 steps, towards 0.12 eV/Å. Atoms tagged 0 stayed where the potentials put them, and those tagged 2 moved as one body. The undoped stacks' and crystalline oxides' values were calculated beforehand in our DFT code, with the same PAW files. A threshold shift is the vacuum step of a blank, which is the same stack with a layer of HfO₂, less this stack's. The learned potential is poor for open 4f shells, so it melted Y in place of Ho, and only the DFT relaxation tells the two apart. There Ho is trivalent, with its 4f electrons held in the core, so their levels are left out of the gap.", "check_against_measurements": "This method missed its check: for six elements, differences between mean shifts were 0.32 V off, where 0.25 was allowed and predicting no change gives 0.44. That supports a large change's direction, and not its size. The other quantities are unchecked. No measured shift was compared for Ho. Measured with Ti alone, in other stacks: about +0.25 V for 1 nm of its oxide (Maeng et al., Applied Physics Letters 96, 082905, 2010).", "limits": "There is no silicon channel, gate metal or fixed charge, and the layer was put at the interface by hand. The potentials have no explicit long-range electrostatics. PET-MAD's energies favour large dipoles more than r²SCAN's do, so it probably exaggerates differences between layers. The slab's free faces can set its gap. The melt's height is fixed by an assumed volume for each oxide, which the added thickness mostly repeats.", "note": "This is one small glass. Its step scatters from glass to glass by 0.6 to 1.2 V, depending on the layer, so only the mean of many is a prediction. A state's shares are as our DFT code divides it among the atoms, and another division would give other shares.", "caution": "Some of these results are doubtful; see the notes after them.", "zero_of_the_shifts": "The blank only adds HfO₂ to HfO₂, which should shift nothing, yet its vacuum step lies 0.26 ± 0.05 V from that of the stack with no layer, for an unknown cause. So the zero of these shifts is unsure by about that much, and those from the blank were mostly more negative than the measured ones. This layer's mean shift is negative from the blank and positive from the stack with no layer, so the calculation doesn't show which way it moves a threshold.", "threshold_shift_of_all_cells_V": {"mean": -0.199, "standard_error": 0.074, "cells": 127, "mean_from_the_stack_with_no_layer": 0.061}, "r2SCAN": {"vacuum_step_hafnia_less_silica_eV": -1.711, "slab_gap_eV": 3.385, "highest_filled_state_shares": {"O": 0.95, "Si": 0.03, "Hf": 0.0, "Ho": 0.02, "Ti": 0.0}, "lowest_empty_state_shares": {"O": 0.22, "Si": 0.01, "Hf": 0.03, "Ho": 0.01, "Ti": 0.73}, "threshold_shift_V": 0.827, "largest_force_left_eV_per_angstrom": 0.111, "dopants": {"Ho": {"effective_coordination_number": 4.96, "oxygen_bond_angstrom": 2.245, "share_of_its_oxygens_on_Si": 0.39, "share_of_its_oxygens_on_Hf": 0.64}, "Ti": {"effective_coordination_number": 3.68, "oxygen_bond_angstrom": 1.816, "share_of_its_oxygens_on_Si": 0.43, "share_of_its_oxygens_on_Hf": 0.43}}, "Si_O_Si_bridges": 41, "oxygens_on_one_Si": 14, "O_O_bonds": 0}, "structure_from_the_learned_potentials": {"cell_angstrom": [10.5, 10.5, 29.0], "elements": "O Si O O O O Si O O O Si O O Si O O Si Si Si O O Si O O O Si Si O Si O O O Si O O Si Si O O Si O Si O Si O O O O Si Si O O Si O O Si O O Si O O O O O O O Si O O O Si O O O Hf O O O O O Hf O O Hf O O Hf O O O Hf O O O Hf O O O Hf O Hf O O O O O O O O O O O Hf O O Hf Hf Hf O O Hf O O Hf Hf Hf Hf Hf Hf Hf O O O Hf Hf Hf O O O O O O Hf O Ho O O O O O Ho Ho O O O Ti O O Ho O Ho Ti Ho O O", "tags": "010010001011001101110100101100110100100110001000000100100001011101101111112212221112112212212112212111222112122222112122222121222111111121111212111111111111111111111", "positions_angstrom": [[7.891, 5.193, 6.34], [7.567, 1.009, 11.462], [6.822, 0.282, 8.07], [1.609, 0.13, 8.021], [4.061, 2.742, 9.79], [0.536, 1.276, 5.899], [8.693, 3.921, 7.005], [8.406, 7.182, 8.042], [3.51, 7.342, 15.327], [0.491, 7.145, 7.934], [9.267, 4.607, 10.098], [7.629, 1.696, 9.973], [2.058, 3.404, 5.391], [9.74, 7.282, 8.98], [9.737, 6.15, 10.121], [6.814, 8.722, 10.036], [4.563, 2.6, 8.279], [1.25, 2.893, 11.347], [6.955, 4.677, 18.069], [7.953, 4.415, 11.029], [5.439, 8.671, 7.774], [10.114, 10.142, 10.5], [3.94, 5.146, 5.252], [1.858, 6.798, 5.661], [5.15, 6.735, 9.618], [4.308, 0.776, 5.95], [6.683, 4.997, 11.826], [2.603, 3.682, 11.804], [6.03, 9.64, 8.924], [7.02, 7.79, 5.868], [4.718, 8.114, 11.836], [6.185, 0.362, 12.064], [7.302, 1.797, 8.336], [9.883, 8.737, 9.713], [4.41, 7.724, 5.506], [0.564, 7.515, 6.338], [5.84, 7.629, 10.767], [9.622, 7.086, 5.71], [4.414, 2.258, 5.202], [3.787, 4.035, 10.714], [8.821, 10.452, 11.456], [1.221, 1.483, 8.823], [6.127, 2.892, 8.377], [3.434, 6.524, 5.988], [5.213, 4.445, 11.371], [3.928, 3.719, 7.325], [5.436, 10.142, 5.593], [4.317, 1.161, 7.542], [8.194, 6.815, 6.461], [3.628, 3.622, 5.736], [8.135, 2.38, 7.052], [0.957, 10.066, 11.472], [0.884, 2.815, 6.32], [3.536, 6.479, 7.598], [10.253, 0.904, 9.405], [1.424, 10.497, 6.399], [8.848, 4.271, 8.565], [2.868, 0.084, 5.662], [5.616, 8.594, 6.157], [7.922, 2.154, 12.577], [0.703, 9.109, 6.08], [6.754, 6.636, 11.692], [5.245, 1.68, 14.173], [4.787, 10.254, 9.718], [10.112, 3.799, 6.231], [2.665, 7.778, 9.721], [3.574, 6.604, 9.183], [1.507, 2.741, 7.836], [3.118, 5.188, 9.835], [6.6, 4.911, 13.426], [5.067, 0.355, 13.308], [1.861, 1.829, 10.258], [1.485, 9.181, 14.103], [5.041, 9.548, 18.488], [10.313, 0.749, 22.269], [8.565, 10.132, 21.982], [10.251, 8.548, 19.946], [6.813, 9.81, 23.794], [8.564, 7.409, 21.79], [8.561, 2.159, 21.782], [1.635, 8.261, 15.933], [0.314, 3.416, 16.496], [8.132, 5.86, 18.034], [5.062, 8.663, 23.371], [7.08, 3.508, 19.238], [6.81, 10.018, 16.573], [1.562, 8.665, 23.375], [1.562, 4.886, 21.984], [6.877, 6.149, 20.203], [5.062, 10.134, 21.979], [8.562, 3.41, 23.368], [9.15, 3.973, 14.291], [8.563, 4.884, 21.982], [5.117, 7.266, 17.384], [10.454, 10.016, 18.689], [3.314, 2.118, 23.738], [3.317, 7.369, 23.747], [3.26, 6.5, 20.105], [6.812, 5.998, 22.273], [3.306, 1.12, 20.141], [0.51, 1.517, 16.199], [0.293, 9.808, 16.62], [5.06, 4.885, 21.983], [6.809, 7.37, 23.742], [6.812, 2.118, 23.736], [3.095, 3.651, 19.462], [1.469, 1.252, 18.077], [5.059, 7.41, 21.787], [1.826, 1.285, 14.799], [5.06, 2.159, 21.782], [10.309, 2.117, 23.741], [1.562, 10.134, 21.982], [3.312, 0.749, 22.267], [1.559, 7.412, 21.792], [7.088, 8.691, 19.883], [8.674, 2.283, 19.702], [8.564, 8.662, 23.373], [3.858, 5.897, 16.888], [3.311, 9.811, 23.794], [1.559, 2.162, 21.785], [5.061, 3.41, 23.368], [10.314, 9.809, 23.798], [10.31, 7.367, 23.75], [1.489, 7.277, 19.617], [10.312, 6.0, 22.276], [1.484, 2.532, 19.735], [1.561, 3.412, 23.37], [6.814, 0.747, 22.267], [3.311, 6.0, 22.275], [7.064, 10.17, 18.6], [10.355, 6.127, 20.081], [2.028, 6.77, 17.526], [6.836, 1.065, 20.077], [8.578, 7.249, 19.637], [3.359, 0.145, 18.311], [4.87, 2.778, 19.564], [6.812, 4.558, 23.796], [4.695, 1.71, 17.977], [8.82, 0.898, 18.221], [10.255, 3.425, 19.427], [3.207, 9.675, 16.511], [10.312, 4.557, 23.798], [5.159, 8.955, 16.18], [3.31, 4.558, 23.798], [8.61, 8.783, 15.868], [8.716, 8.767, 18.01], [5.29, 4.793, 18.166], [9.469, 1.168, 14.885], [0.589, 2.079, 12.598], [0.023, 3.739, 10.676], [5.233, 7.471, 19.623], [5.303, 6.886, 13.84], [6.722, 7.685, 15.217], [5.136, 9.503, 14.208], [7.396, 3.993, 16.635], [9.417, 2.421, 13.567], [1.948, 9.212, 18.952], [10.294, 7.213, 15.753], [9.484, 5.033, 16.207], [4.615, 4.978, 15.316], [6.097, 3.452, 14.93], [1.71, 0.249, 13.312], [3.174, 9.491, 10.761], [3.48, 0.288, 12.673], [10.398, 0.938, 20.202]]}, "structure_after_r2SCAN": {"cell_angstrom": [10.5, 10.5, 29.0], "elements": "O Si O O O O Si O O O Si O O Si O O Si Si Si O O Si O O O Si Si O Si O O O Si O O Si Si O O Si O Si O Si O O O O Si Si O O Si O O Si O O Si O O O O O O O Si O O O Si O O O Hf O O O O O Hf O O Hf O O Hf O O O Hf O O O Hf O O O Hf O Hf O O O O O O O O O O O Hf O O Hf Hf Hf O O Hf O O Hf Hf Hf Hf Hf Hf Hf O O O Hf Hf Hf O O O O O O Hf O Ho O O O O O Ho Ho O O O Ti O O Ho O Ho Ti Ho O O", "tags": "010010001011001101110100101100110100100110001000000100100001011101101111112212221112112212212112212111222112122222112122222121222111111121111212111111111111111111111", "positions_angstrom": [[7.891, 5.193, 6.34], [7.793, 1.126, 11.388], [6.822, 0.282, 8.07], [1.609, 0.13, 8.021], [4.142, 2.748, 9.82], [0.536, 1.276, 5.899], [8.693, 3.921, 7.005], [8.406, 7.182, 8.042], [4.032, 7.668, 15.243], [0.491, 7.145, 7.934], [9.255, 4.625, 10.089], [7.811, 1.772, 9.898], [2.058, 3.404, 5.391], [9.74, 7.282, 8.98], [9.718, 6.168, 10.131], [6.864, 8.728, 10.018], [4.563, 2.6, 8.279], [1.32, 3.002, 11.245], [7.715, 5.299, 17.796], [7.967, 4.417, 11.041], [5.439, 8.671, 7.774], [10.236, 10.138, 10.475], [3.94, 5.146, 5.252], [1.858, 6.798, 5.661], [5.22, 6.731, 9.63], [4.308, 0.776, 5.95], [6.745, 4.986, 11.921], [2.655, 3.747, 11.785], [6.03, 9.64, 8.924], [7.02, 7.79, 5.868], [4.864, 8.102, 11.901], [6.348, 0.628, 11.899], [7.302, 1.797, 8.336], [9.914, 8.736, 9.709], [4.41, 7.724, 5.506], [0.564, 7.515, 6.338], [5.932, 7.617, 10.768], [9.622, 7.086, 5.71], [4.414, 2.258, 5.202], [3.886, 4.053, 10.729], [8.948, 10.472, 11.445], [1.221, 1.483, 8.823], [6.127, 2.892, 8.377], [3.434, 6.524, 5.988], [5.274, 4.452, 11.459], [3.928, 3.719, 7.325], [5.436, 10.142, 5.593], [4.317, 1.161, 7.542], [8.194, 6.815, 6.461], [3.628, 3.622, 5.736], [8.135, 2.38, 7.052], [1.114, 10.114, 11.355], [0.884, 2.815, 6.32], [3.536, 6.479, 7.598], [10.278, 0.92, 9.402], [1.424, 10.497, 6.399], [8.848, 4.271, 8.565], [2.868, 0.084, 5.662], [5.616, 8.594, 6.157], [8.2, 2.247, 12.498], [0.703, 9.109, 6.08], [6.846, 6.627, 11.71], [5.537, 1.958, 14.118], [4.775, 10.185, 9.749], [10.112, 3.799, 6.231], [2.751, 7.764, 9.786], [3.642, 6.609, 9.182], [1.507, 2.741, 7.836], [3.222, 5.177, 9.814], [6.714, 4.951, 13.533], [5.331, 0.677, 13.188], [1.908, 1.922, 10.2], [1.968, 9.547, 13.887], [5.845, 10.229, 18.187], [11.155, 1.436, 21.945], [9.408, 10.82, 21.658], [11.037, 9.191, 19.676], [7.656, 10.498, 23.47], [9.406, 8.096, 21.466], [9.403, 2.847, 21.459], [2.276, 8.679, 15.691], [0.693, 3.967, 16.257], [8.881, 6.464, 17.675], [5.905, 9.351, 23.047], [7.933, 4.127, 18.939], [7.548, 10.521, 16.239], [2.404, 9.352, 23.051], [2.404, 5.574, 21.661], [7.682, 6.837, 19.87], [5.904, 10.821, 21.655], [9.404, 4.098, 23.045], [9.641, 4.28, 13.943], [9.405, 5.572, 21.658], [5.686, 7.769, 17.228], [11.294, 10.621, 18.429], [4.156, 2.805, 23.414], [4.159, 8.056, 23.423], [4.092, 7.133, 19.732], [7.655, 6.685, 21.949], [4.175, 1.896, 19.738], [0.881, 2.07, 16.081], [1.068, 10.279, 16.417], [5.902, 5.573, 21.659], [7.652, 8.057, 23.418], [7.654, 2.806, 23.412], [3.839, 4.364, 18.815], [2.243, 1.893, 17.732], [5.901, 8.098, 21.463], [2.192, 1.744, 14.644], [5.902, 2.847, 21.458], [11.151, 2.804, 23.417], [2.404, 10.822, 21.658], [4.154, 1.436, 21.943], [2.401, 8.1, 21.468], [7.908, 9.366, 19.579], [9.527, 2.926, 19.377], [9.406, 9.35, 23.049], [4.359, 6.34, 17.051], [4.153, 10.498, 23.471], [2.401, 2.849, 21.461], [5.903, 4.098, 23.044], [11.156, 10.497, 23.474], [11.152, 8.055, 23.427], [2.272, 7.954, 19.362], [11.154, 6.688, 21.952], [2.313, 3.192, 19.377], [2.403, 4.1, 23.047], [7.656, 1.434, 21.943], [4.153, 6.688, 21.951], [7.896, 10.786, 18.246], [11.143, 6.79, 19.798], [2.551, 7.358, 17.406], [7.733, 1.687, 19.719], [9.377, 7.878, 19.292], [4.123, 0.77, 17.899], [5.645, 3.453, 19.141], [7.654, 5.246, 23.472], [5.531, 2.436, 17.474], [9.74, 1.579, 17.799], [11.094, 4.088, 19.177], [3.924, 10.142, 16.274], [11.154, 5.245, 23.474], [5.906, 9.388, 15.942], [4.153, 5.246, 23.474], [9.373, 9.387, 15.537], [9.488, 9.402, 17.704], [6.068, 5.349, 18.061], [9.861, 1.384, 14.845], [0.728, 2.139, 12.496], [0.048, 3.798, 10.646], [6.042, 8.215, 19.343], [5.716, 7.102, 13.864], [7.295, 8.098, 15.013], [5.52, 9.793, 14.011], [7.943, 4.59, 16.328], [9.651, 2.616, 13.476], [2.792, 9.913, 18.762], [10.888, 7.701, 15.469], [9.95, 5.571, 15.704], [4.842, 5.248, 15.518], [6.167, 3.636, 15.26], [2.05, 0.684, 13.214], [3.264, 9.396, 10.93], [3.77, 0.637, 12.538], [11.22, 1.596, 19.881]]}, "notes_on_the_results": {"known_limit": "Where our DFT code holds a lanthanide's 4f shell in the core, it uses pslibrary's PAW files with an added f projector. That projector was set by agreement with VASP, so a repeat in VASP isn't wholly independent. "}, "run_times": ["melt and quench of 2 cells with the learned potential PET-MAD, 64 runs (165 atoms): 2,099 to 6,058 s each on 4 vCPUs (AMD EPYC, Intel Xeon).", "r²SCAN relaxation in our DFT code, 128 runs (165 atoms): 140 to 911 s each on 16 vCPUs (AMD EPYC, Intel Xeon).", "HSE06 single point in our DFT code, 4 runs (165 atoms): 481 to 736 s each on 16 vCPUs (AMD EPYC)."]}